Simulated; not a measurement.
{"series": "Al(CH3CH(CH2)CH3)3F* → Al(CH3CH(CH2)CH3)3* + F* (CH3CH(CH2)CH3 is isobutyl, C4H9), on the clean faces of conductors", "what_changes": "the face", "about": "These values are gathered from the members' own records, and the series may have further members that aren't given here. A pair of members is compared in the methods that have both. The methods disagree on it if two put it in opposite orders, each by more than any stated margin, and it's otherwise too close to tell if one is within that margin. Signs are counted likewise. A percentage is null where the mean size is within the margin. Agreement between methods doesn't show that they're right.", "quantities": [{"quantity": "the reaction's energy, in eV", "methods_and_checks": ["Plane-wave PAW DFT. rev-vdW-DF2 made the structures and vibrations, from starts that learned potentials proposed, and r²SCAN+rVV10, optB88-vdW and RPBE are single points on those structures. optB88-vdW is close kin to rev-vdW-DF2, so their agreement shows little, and RPBE has no dispersion, so it binds large fragments too weakly. A star marks what is adsorbed. Each fragment is alone in its cell on a clean face, where a film that grows is crowded and rough. Energies are electronic, with no zero-point energy unless they say so. Against 9 binding energies of H, O and small molecules on Ru, Rh and Ir, derived from measurements, the mean absolute error was 0.33 eV (29% of the mean size) in rev-vdW-DF2, 0.49 (43%) in r²SCAN+rVV10, 0.33 (29%) in optB88-vdW and 0.29 (25%) in RPBE. In rev-vdW-DF2, all of them were too strong. RPBE's error is mostly that of NH₃ and two alkanes, which it binds too weakly or not at all. In rev-vdW-DF2, 7 differences between them of over 0.2 eV (0.61 on average) were 25% off, and 100% had the right sign. So rev-vdW-DF2 missed our pass mark (0.2 eV and 25%, with differences under 50% off and 85% right in sign). Trends between faces are barely tested. No measured case had a halogen, a precursor or a large ligand, or was on Mo or a compound. In all 26 whole reactions that were checked against tabulated enthalpies (of metal halides, carbonyls and RuO₄), all four methods put the way from the gaseous precursor to the film too far uphill, by a mean 1.6 to 1.9 eV a molecule (47% to 57% of the mean size). Their spread doesn't show this error, and how it's shared among the steps is unknown."], "members": [{"member": "Al₃Ta(110)", "rev-vdW-DF2": 0.57, "r²SCAN+rVV10": 0.58, "optB88-vdW": 0.74, "RPBE": 0.67}, {"member": "Al₃Ti(110)", "rev-vdW-DF2": 0.52, "r²SCAN+rVV10": 0.54, "optB88-vdW": 0.66, "RPBE": 0.67}, {"member": "IrAl(110)", "rev-vdW-DF2": 0.71, "r²SCAN+rVV10": 0.8, "optB88-vdW": 0.72, "RPBE": 0.84}, {"member": "RhAl(110)", "rev-vdW-DF2": 0.59, "r²SCAN+rVV10": 0.63, "optB88-vdW": 0.73, "RPBE": 0.61}, {"member": "RuAl(100)", "rev-vdW-DF2": 0.35, "r²SCAN+rVV10": 0.44, "optB88-vdW": 0.48, "RPBE": 0.53}, {"member": "RuAl(110)", "rev-vdW-DF2": -0.25, "r²SCAN+rVV10": -0.27, "optB88-vdW": -0.04, "RPBE": 0.01}, {"member": "γ-TiAl(110)", "rev-vdW-DF2": 0.61, "r²SCAN+rVV10": 0.57, "optB88-vdW": 0.79, "RPBE": 0.81}], "agreement": {"margin": 0.05, "all methods but RPBE": {"on_each_member's_sign": {"agree": 6, "disagree": 0, "too_close_to_tell": 1}, "on_each_pair's_order": {"agree": 13, "disagree": 2, "too_close_to_tell": 6}}, "all methods": {"on_each_member's_sign": {"agree": 6, "disagree": 0, "too_close_to_tell": 1}, "on_each_pair's_order": {"agree": 12, "disagree": 3, "too_close_to_tell": 6}}, "r²SCAN+rVV10 against rev-vdW-DF2": {"on_each_member's_sign": {"agree": 7, "disagree": 0}, "on_each_pair's_order": {"agree": 16, "disagree": 0, "too_close_to_tell": 5}, "mean_difference": 0.0271, "mean_absolute_difference_as_percent_of_the_mean_size": 8.6, "mean_absolute_difference_in_changes_between_members_as_percent_of_their_mean_size": 18.4}, "optB88-vdW against rev-vdW-DF2": {"on_each_member's_sign": {"agree": 6, "disagree": 0, "too_close_to_tell": 1}, "on_each_pair's_order": {"agree": 14, "disagree": 1, "too_close_to_tell": 6}, "mean_difference": 0.14, "mean_absolute_difference_as_percent_of_the_mean_size": 27.2, "mean_absolute_difference_in_changes_between_members_as_percent_of_their_mean_size": 21.0}, "RPBE against rev-vdW-DF2": {"on_each_member's_sign": {"agree": 6, "disagree": 0, "too_close_to_tell": 1}, "on_each_pair's_order": {"agree": 15, "disagree": 1, "too_close_to_tell": 5}, "mean_difference": 0.149, "mean_absolute_difference_as_percent_of_the_mean_size": 28.9, "mean_absolute_difference_in_changes_between_members_as_percent_of_their_mean_size": 28.0}}}, {"quantity": "the barrier, as the rise from the reactants to the highest of them, the top and the products, in eV", "methods_and_checks": ["Plane-wave PAW DFT. rev-vdW-DF2 made the structures and vibrations, from starts that learned potentials proposed, and r²SCAN+rVV10, optB88-vdW and RPBE are single points on those structures. optB88-vdW is close kin to rev-vdW-DF2, so their agreement shows little, and RPBE has no dispersion, so it binds large fragments too weakly. A star marks what is adsorbed. Each fragment is alone in its cell on a clean face, where a film that grows is crowded and rough. Energies are electronic, with no zero-point energy unless they say so. Against 15 barriers of small molecules on Ru, Rh, Ir and NiAl, derived from measurements (three are those of functionals that match molecular beams, one of them RPBE), the mean absolute error was 0.41 eV (46% of the mean size) in rev-vdW-DF2, 0.50 (55%) in r²SCAN+rVV10, 0.35 (39%) in optB88-vdW and 0.16 (18%) in RPBE. On average rev-vdW-DF2 put the 7 from the gas 0.56 eV (77%) too low, the 5 splittings on the surface 0.29 eV (31%) too low and the 3 recombinations 0.28 eV (22%) too high. In rev-vdW-DF2, 29 differences between them of over 0.2 eV (0.87 on average) were 58% off, and 86% had the right sign. So rev-vdW-DF2 missed our pass mark (0.2 eV and 25%, with differences under 50% off and 85% right in sign). RPBE met it. Trends between faces are barely tested. No measured case had a halogen, a precursor or a large ligand, or was on Mo or a silicide. In all 26 whole reactions that were checked against tabulated enthalpies (of metal halides, carbonyls and RuO₄), all four methods put the way from the gaseous precursor to the film too far uphill, by a mean 1.6 to 1.9 eV a molecule (47% to 57% of the mean size). Their spread doesn't show this error, and how it's shared among the steps is unknown."], "members": [{"member": "Al₃Ta(110)", "rev-vdW-DF2": 0.99, "r²SCAN+rVV10": 1.15, "optB88-vdW": 1.01, "RPBE": 0.9}, {"member": "Al₃Ti(110)", "note": "On the lowest proposed path DFT couldn't converge this step's saddle, so the barrier is only an estimate, which may be too high or too low.", "rev-vdW-DF2": 0.79, "r²SCAN+rVV10": 0.91, "optB88-vdW": 0.8, "RPBE": 0.67}, {"member": "D0₂₃-ZrAl₃(110)", "note": "On the lowest proposed path DFT couldn't converge this step's saddle, so the barrier is only an estimate, which may be too high or too low.", "rev-vdW-DF2": 0.8, "r²SCAN+rVV10": 0.93, "optB88-vdW": 0.81, "RPBE": 0.76}, {"member": "IrAl(110)", "rev-vdW-DF2": 1.2, "r²SCAN+rVV10": 1.21, "optB88-vdW": 1.22, "RPBE": 1.53}, {"member": "RhAl(110)", "rev-vdW-DF2": 1.13, "r²SCAN+rVV10": 1.16, "optB88-vdW": 1.19, "RPBE": 1.37}, {"member": "RuAl(100)", "note": "On the lowest proposed path DFT couldn't converge this step's saddle, so the barrier is only an estimate, which may be too high or too low.", "r²SCAN+rVV10": 1.96, "optB88-vdW": 1.83, "RPBE": 0.53}, {"member": "RuAl(110)", "rev-vdW-DF2": 0.5, "r²SCAN+rVV10": 0.39, "optB88-vdW": 0.71, "RPBE": 0.8}, {"member": "γ-TiAl(110)", "note": "On the lowest proposed path DFT couldn't converge this step's saddle, so the barrier is only an estimate, which may be too high or too low.", "r²SCAN+rVV10": 1.21, "optB88-vdW": 1.08, "RPBE": 1.06}]}]}